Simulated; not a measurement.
{"formula": "NbVIr2Ge2", "space_group": "Pm", "property": "relaxed structure and formation energy", "method": {"name": "r²SCAN", "program": "dft", "known_error": "On alloys and other crystals with few anions or none in our tests, it missed measured formation enthalpies by 0.05 eV per atom and volumes by 1.5% on average. Its competing phases and elements may have used any of our builds. Put on one zero, their energies agreed within 0.13 meV per atom in nine of ten, but about one magnetic run in fifty ended in another state."}, "notes": ["A learned potential took the relaxation's first steps, and DFT finished it. No distortion of lower symmetry was looked for, except any that an order of spins or orbitals brings, so the crystal may be unstable against one.", "The values with spin–orbit coupling rest on a further run, with no atom moved. All the others leave it out.", "The hull is built from a list of measured and predicted phases of these elements, in the same method. Most of those were relaxed by a learned potential and then loosely by DFT, which in a few left the potential's cell as it was.", "In our tests the cohesive energies of 22 transition metals missed by 0.4 eV per atom on average, and a compound carries its elements' errors in proportion.", "A label such as Nb1 counts that element's sites, in the structure's order.", "Our list of phases has no other structure of this formula, so none was compared.", "In an intermetallic compound, boride, carbide or silicide of a transition metal, the gap in r²SCAN can be too wide as well as too narrow."], "caution": "Some of these results are doubtful; see the notes after them.", "structure": {"cell": {"a": 8.336, "b": 4.171, "c": 12.502, "beta": 109.47}, "sites": [["Nb", "1a", 0, 0, 0], ["Nb", "1a", 0.2512, 0, 0.4968], ["Nb", "1a", 0.5024, 0, 0.9991], ["Nb", "1b", 0.1236, 0.5, 0.7464], ["V", "1a", 0.7473, 0, 0.4949], ["V", "1b", 0.3773, 0.5, 0.2491], ["V", "1b", 0.6254, 0.5, 0.7448], ["V", "1b", 0.8752, 0.5, 0.2501], ["Ir", "1a", 0.1871, 0, 0.8737], ["Ir", "1a", 0.4414, 0, 0.37], ["Ir", "1a", 0.6869, 0, 0.8681], ["Ir", "1a", 0.9324, 0, 0.3719], ["Ir", "1b", 0.0647, 0.5, 0.1296], ["Ir", "1b", 0.3194, 0.5, 0.6236], ["Ir", "1b", 0.567, 0.5, 0.1282], ["Ir", "1b", 0.8055, 0.5, 0.6177], ["Ge", "1a", 0.1261, 0, 0.2509], ["Ge", "1a", 0.3778, 0, 0.7477], ["Ge", "1a", 0.6268, 0, 0.2489], ["Ge", "1a", 0.8699, 0, 0.7425], ["Ge", "1b", 0.2524, 0.5, 0.003], ["Ge", "1b", 0.5008, 0.5, 0.4935], ["Ge", "1b", 0.7508, 0.5, 0.9976], ["Ge", "1b", 0.9964, 0.5, 0.4958]], "relaxed_in": "r²SCAN", "before_relaxation": {"source": "a calculated one from the Open Quantum Materials Database", "space_group": "Pm", "cell": {"a": 8.387, "b": 4.196, "c": 12.58, "beta": 109.46}, "sites": [["Nb", "1a", 0, 0, 0], ["Nb", "1a", 0.2508, 0, 0.4965], ["Nb", "1a", 0.5025, 0, 0.9993], ["Nb", "1b", 0.1234, 0.5, 0.7462], ["V", "1a", 0.7477, 0, 0.4953], ["V", "1b", 0.3773, 0.5, 0.2493], ["V", "1b", 0.6253, 0.5, 0.7452], ["V", "1b", 0.8753, 0.5, 0.25], ["Ir", "1a", 0.1872, 0, 0.8735], ["Ir", "1a", 0.4416, 0, 0.37], ["Ir", "1a", 0.6866, 0, 0.8679], ["Ir", "1a", 0.932, 0, 0.3716], ["Ir", "1b", 0.0651, 0.5, 0.1299], ["Ir", "1b", 0.3199, 0.5, 0.6239], ["Ir", "1b", 0.5672, 0.5, 0.1288], ["Ir", "1b", 0.8053, 0.5, 0.618], ["Ge", "1a", 0.1263, 0, 0.2508], ["Ge", "1a", 0.378, 0, 0.7477], ["Ge", "1a", 0.6268, 0, 0.2493], ["Ge", "1a", 0.8696, 0, 0.7427], ["Ge", "1b", 0.2525, 0.5, 0.0029], ["Ge", "1b", 0.5012, 0.5, 0.4937], ["Ge", "1b", 0.7508, 0.5, 0.9978], ["Ge", "1b", 0.9958, 0.5, 0.4956]]}}, "values": {"formation_energy_eV_per_atom": -0.631, "energy_above_hull_meV_per_atom": 13, "cohesive_energy_eV_per_atom": 6.15, "band_gap_eV": 0.53, "gap_is_direct": false, "least_direct_gap_eV": 0.7, "density_g_per_cm3": 10.92, "volume_Å3_per_atom": 17.08, "magnetic_order": "none", "formation_energy_with_spin_orbit_eV_per_atom": -0.627, "band_gap_with_spin_orbit_eV": 0.51, "least_direct_gap_with_spin_orbit_eV": 0.7, "dimensions_of_bonding": 3, "is_polar": true, "nearest_neighbours_Å": {"V–Ir": 2.49, "Ir–Ge": 2.5, "Nb–Ir": 2.56}, "neighbours": {"Nb1, Nb2, Nb3 and Nb4": "4 Ir at 2.56 to 2.60 Å and 6 Ge at 2.90 to 3.04 Å", "V1, V2, V3 and V4": "4 Ir at 2.49 to 2.54 Å and 6 Ge at 2.88 to 2.98 Å", "Ir1": "4 Nb (1 at 2.56 and 3 at 2.57 Å) and 4 Ge (3 at 2.58 and 1 at 2.61 Å)", "Ir2, Ir4 and Ir8": "4 Ge at 2.50 to 2.55 Å, 3 V at 2.51 to 2.54 Å and 1 Nb at 2.59 to 2.60 Å", "Ir3, Ir5 and Ir7": "4 Ge at 2.51 to 2.59 Å, 2 V at 2.51 to 2.54 Å and 2 Nb at 2.58 to 2.59 Å", "Ir6": "1 V at 2.49 Å, 4 Ge (2 at 2.55, 1 at 2.56 and 1 at 2.63 Å) and 3 Nb (2 at 2.57 and 1 at 2.59 Å)", "Ge1 and Ge6": "4 Ir at 2.50 to 2.56 Å, 2 Nb at 2.90 to 2.96 Å and 4 V at 2.88 to 2.96 Å", "Ge2": "4 Ir (1 at 2.51, 2 at 2.55 and 1 at 2.58 Å), 2 V at 2.94 Å and 4 Nb (2 at 2.96 and 2 at 2.97 Å)", "Ge3": "4 Ir (2 at 2.50 and 2 at 2.53 Å), 5 V (1 at 2.90, 2 at 2.94 and 2 at 2.95 Å) and 1 Nb at 2.94 Å", "Ge4 and Ge8": "4 Ir at 2.53 to 2.63 Å, 3 V at 2.90 to 2.94 Å and 3 Nb at 2.95 to 3.04 Å", "Ge5": "4 Ir (2 at 2.57 and 2 at 2.58 Å), 1 V at 2.90 Å and 5 Nb (2 at 2.95, 2 at 2.96 and 1 at 3.02 Å)", "Ge7": "4 Ir (3 at 2.58 and 1 at 2.59 Å), 4 Nb at 2.94 Å and 2 V at 2.98 Å"}, "lowest_mixture_of_other_formulas": [{"formula": "NbIrGe", "space_group": "F-43m", "share_of_atoms": 0.5, "formation_energy_eV_per_atom": -0.727, "structure_is_from": "Alexandria"}, {"formula": "VIrGe", "space_group": "F-43m", "share_of_atoms": 0.5, "formation_energy_eV_per_atom": -0.561, "structure_is_from": "Alexandria"}], "energy_above_that_mixture_meV_per_atom": 13}, "notes_on_the_results": {"notes": ["With a gap as narrow as this crystal's, r²SCAN can put the wrong valley lowest, as it does in Ge.", "The formation energy is relative to bcc Nb, bcc V, fcc Ir and diamond Ge.", "No moments survive from a start with parallel spins.", "The band gap is indirect, from the zone-boundary point k = (0, 0.5, 0) to the zone-boundary point k = (0, 0.5, 0.5). At their nearest, the two edges' k-points lie 0.27 Å⁻¹ apart. The least direct gap lies at the zone-boundary point k = (0, 0.5, 0.5). Here k is in the reciprocal axes of the conventional cell."]}, "run_times": {"relaxation_and_ground_state": ["The learned potential PET-OMat, first guess at the structure, which DFT may not use (24 atoms): 7 s on 4 vCPUs (Intel Xeon).", "r²SCAN single point, 2 runs (24 atoms): 32 s (30 k-points) and 74 s (24 k-points, spin-polarised) on 4 vCPUs (AMD EPYC).", "r²SCAN single point, 2 runs (24 atoms): 30 s (120 k-points) and 35 s (144 k-points) on 16 vCPUs.", "r²SCAN relaxation (24 atoms, 48 k-points, 5 steps): 29 s on 16 vCPUs (AMD EPYC).", "r²SCAN single point with band energies, 2 runs (24 atoms, 60 k-points): 23 s (bands at 15 k-points) and 67 s (bands at 118 k-points) on 16 vCPUs (AMD EPYC).", "r²SCAN+SOC single point with band energies (24 atoms, 30 k-points, bands at 11 k-points): 53 s on 16 vCPUs (AMD EPYC).", "Together these used 71 vCPU-minutes."]}}